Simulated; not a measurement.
{"property": "XPS core-level shifts at a defect", "host": "zinc-blende InP", "formula": "InP", "space_group": "F-43m", "defect": "N on a site of P next to S on a site of P", "symbol": "N_P–S_P(+1)", "charge": 1, "series": ["Core-level shifts of N in zinc-blende InP", "Core-level shifts of S in zinc-blende InP", "Core-level shifts of the host's atoms around a guest on a site of P next to S on a site of P in zinc-blende InP"], "method": "Every value is calculated by DFT, and not measured, in the plane-wave PAW program VASP 6.6.1. The cell has 216 sites, on a lattice from r²SCAN in our DFT code, with one mean-value k-point, a cutoff of 410 eV and the PAW files In, N, P_GW and S_GW. The In that gets a hole has In_d instead, whose d shell is in the valence, both with the hole and without, but not in the relaxation or the table of atoms. The start is the lowest state of this charge in an earlier search of many sites, shapes and spins, in r²SCAN and HSE06. Its relaxation is in the meta-GGA r²SCAN, as a closed shell. That state's bonds, charges and core levels are used to choose at most three atoms, within 5.5 Å of the defect. On that structure, r²SCAN, the screened hybrid HSE06 and the GGA PBEsol give each one's binding energy as the difference of two total energies (ΔSCF), without and with a whole core hole. Its electron leaves the cell, the valence electrons relax, and the atoms and the other core electrons are held. The hole has no spin, and there is no spin–orbit coupling. Such an energy holds a constant of the PAW file, so only its shift is given, from a reference in the same supercell. Our own code aligns each cell with the perfect one by its far atoms' core levels, and takes out the potential of a charged defect's images, as Kumagai and Oba's point charges (Phys. Rev. B 89, 195205) in the crystal's calculated static permittivity. Bader charges are from critic2, with the smooth valence density summed in the whole density's basins, so they can differ from all-electron ones. The warm-ups start from neutral atoms' density, which in a charged cell draws a harmless warning from VASP's mixer (BRMIX).", "definitions": "A positive shift is to a higher binding energy. It's that between two peaks of one sample, with one Fermi level, in the limit of few defects. A defect that moves the Fermi level also moves all the peaks together, which isn't counted. A charged defect's own potential is counted, with no screening by free carriers or by a nearby defect of the other sign. The initial-state part is from the Kohn–Sham core level in the ground state, and the screening part is the rest, which is negative where the electrons screen the hole better than at the reference. The final state is the one that an SCF with a closed shell reached, and there are no satellites, widths or intensities. Few atoms lie beside a dilute defect, so a shift doesn't show that its peak could be seen. A small v is a vacancy.", "lab_check": "This method missed its lab check, whose mark was a mean miss of 25%. On 36 shifts of a host's atom with one or two known bonds changed, r²SCAN's mean miss was 0.63 eV, or 56% of the measured shifts' mean size (59% in HSE06 and 52% in PBEsol). Of the 34 that were measured at 0.3 eV or more, it gave 33 the right sign and 1 almost no shift, but it gave the smaller shift of Si–H in silicon the wrong sign. All are lines of O, C, Si, Ge or As, so no metal's line was checked, and none was measured at a lone defect in a bulk crystal. They are of the same bond at a surface, at an interface or in a film, where its strain, screening and charge differ. Our shift was too large in 13 of the 14 where our defect was charged (mostly O–H), and too small in 15 of the 22 where it was neutral. On 6 shifts between two forms of a guest, mostly in heavily doped or implanted samples, r²SCAN's mean miss was 2.55 eV (89%), with every sign right. Most of that miss is from two shifts in SiO₂ between forms of opposite charge, which it made about 2.5 times too large.", "known_error": "In our tests in r²SCAN, a cell about twice as large moved 35 shifts at 16 charged defects by a mean 0.02 eV (1.5% of their mean size) and at most 0.08, and 12 shifts at 6 neutral ones by a mean 0.04 eV (6%) and at most 0.15, at a deep defect in silicon. A cutoff of 600 eV with harder PAW files for the light elements moved 20 shifts by a mean 0.01 eV (0.7%). Like atoms' core levels in the perfect cells differ by up to 0.04 eV, and mostly by under 0.01, so a shift of under 0.1 eV means little. Searching 61 defects again, with three times the random moves, found a lower state at 7 of their 183 stable charges (4%).", "notes": ["With one k-point, atoms that should be alike beside a deep defect in silicon can differ in their places and shifts, and the most shifted of them is the one given. This host's narrow gap probably gives it the same error.", "In our tests on a few gas molecules, the frozen core of this PAW file for S made S 2p shifts about 6% larger than all-electron ΔSCF's in PySCF."], "lines": [{"line": "N 1s", "atom": "N1", "which": "the defect's own N", "neighbours_in_r²SCAN": "4 In at 2.22 to 2.27 Å", "Bader_charge_in_r²SCAN_e": -1.26, "against": "the line of N_P(0) in the same crystal", "shift_eV": {"r²SCAN": 0.29, "HSE06": 0.29, "PBEsol": 0.27}, "agreement_between_methods": "The three methods agree on the sign. They span 0.02 eV, or 7% of their mean size.", "parts_in_r²SCAN_eV": {"initial_state": 0.28, "screening": 0.01}, "alignment_and_images_included_in_r²SCAN_eV": 0.17, "reference_sites_in_r²SCAN": [{"neighbours": "4 In at 2.25 Å", "Bader_charge_e": -1.27}]}, {"line": "S 2p", "atom": "S2", "which": "the defect's own S", "neighbours_in_r²SCAN": "4 In at 2.64 to 2.70 Å", "Bader_charge_in_r²SCAN_e": -0.89, "against": "the line of S_P(+1) in the same crystal", "shift_eV": {"r²SCAN": -0.07, "HSE06": -0.07, "PBEsol": -0.06}, "agreement_between_methods": "The three methods agree that it's within 0.1 eV of zero. They span 0.01 eV.", "parts_in_r²SCAN_eV": {"initial_state": -0.05, "screening": -0.02}, "alignment_and_images_included_in_r²SCAN_eV": -0.03, "reference_sites_in_r²SCAN": [{"neighbours": "4 In at 2.64 to 2.65 Å", "Bader_charge_e": -0.88}]}, {"line": "In 3d", "atom": "In3", "which": "the In whose bonds the defect changes most, or one of several such, which is on or near a site of its own, 2.2 Å from the nearest part of the defect", "neighbours_in_r²SCAN": "1 N at 2.22 Å, 2 P at 2.56 Å and 1 S at 2.70 Å", "Bader_charge_in_r²SCAN_e": 1.02, "against": "the line of In in the perfect crystal", "shift_eV": {"r²SCAN": 0.7, "HSE06": 0.74, "PBEsol": 0.62}, "agreement_between_methods": "The three methods agree on the sign. They span 0.12 eV, or 17% of their mean size.", "parts_in_r²SCAN_eV": {"initial_state": 0.57, "screening": 0.13}, "alignment_and_images_included_in_r²SCAN_eV": 0.14, "reference_sites_in_r²SCAN": [{"neighbours": "4 P at 2.56 Å", "Bader_charge_e": 0.82}]}], "structure_in_r²SCAN": {"shape": "One N lies on a 4-fold site of P, with 4 In at 2.22 to 2.27 Å. One S lies on a 4-fold site of P, with 4 In at 2.64 to 2.70 Å. Those two atoms are 4.09 Å apart.", "largest_force_eV_per_Å": 0.02, "triplet_above_the_closed_shell_at_this_structure_and_k_point_eV": 1.46, "references": {"N_P(0)": "One N lies on a 4-fold site of P, with 4 In at 2.25 Å.", "S_P(+1)": "One S lies on a 4-fold site of P, with 4 In at 2.64 to 2.65 Å."}, "primitive_cell_Å": ["2.9534 -2.9534 0.0000", "-2.9534 0.0000 -2.9533", "2.9534 2.9534 0.0000"], "supercell_matrix": [[-3, -6, -3], [-3, 0, 3], [-3, 0, -3]], "nearest_image_Å": 17.7}, "run_times": ["r²SCAN relaxation in VASP, with core levels and a triplet's single point, 3 runs (216 atoms): 1,538 to 1,974 s each on 16 vCPUs (AMD EPYC).", "r²SCAN relaxation of the perfect cell in VASP, with core levels (216 atoms): 463 s on 16 vCPUs (Intel Xeon).", "r²SCAN single point in VASP, and its Bader charges in critic2, 4 runs (216 atoms): 436 to 1,219 s each on 16 vCPUs (AMD EPYC, Intel Xeon).", "r²SCAN single points without a core hole and with each, in VASP, from a semilocal warm-up, 6 runs (216 atoms): 1,508 to 3,126 s each on 16 vCPUs (AMD EPYC, Intel Xeon).", "HSE06 single point without a core hole, in VASP, from a semilocal warm-up, 6 runs (216 atoms): 1,694 to 3,300 s each on 16 vCPUs (AMD EPYC, Intel Xeon).", "HSE06 single point with a core hole, in VASP, from a semilocal warm-up, 7 runs (216 atoms): 1,981 to 3,354 s each on 16 vCPUs (AMD EPYC, Intel Xeon).", "PBEsol single points without a core hole and with each, in VASP, from a semilocal warm-up, 6 runs (216 atoms): 547 to 1,987 s each on 16 vCPUs (AMD EPYC).", "PBEsol single point without a core hole, in VASP, from a semilocal warm-up (216 atoms): 196 s on 16 vCPUs (Intel Xeon)."]}